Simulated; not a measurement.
{"formula": "YAuGe", "space_group": "P6_3mc", "property": "relaxed structure and ground state", "method": {"name": "PBE0", "program": "dft", "in_general": "The crystal is relaxed with density functional theory in a plane-wave PAW code, using PBE0, a hybrid functional with a quarter of exact exchange, with spin. DFT starts from a learned potential's guess (PET-MAD or PET-OMat) where that lies near the starting structure, and from the starting structure too where the guess goes far. A few collinear magnetic orders are tried wherever a moment survives, and the relaxation keeps the starting symmetry unless such an order lowers it. All this is at 0 K, for perfectly ordered crystals, without zero-point energy, spin–orbit coupling, a Hubbard U or long-range dispersion forces. Here r²SCAN relaxes each crystal first and searches its magnetic orders. PBE0 then relaxes it again on a coarser k-mesh, and its energy is corrected to the usual mesh by the change that r²SCAN shows between the two. In HSE06, where we tested it, that leaves an error of about 2 meV per atom in an insulator, and up to 20 in a metal. Where both functionals give a crystal no moments and a gap of over 0.15 eV, and r²SCAN shows that the coarser mesh displaces its structure, that is corrected in the same way."}, "notes": ["PBE0 began from r²SCAN's result, and ran on a coarser k-mesh. Its energy is corrected to the usual mesh by the change that r²SCAN shows between the two, which in a metal leaves it uncertain by 5 to 20 meV per atom."], "structure": {"cell": {"a": 4.44, "c": 7.301}, "sites": [["Y", "2a", 0, 0, 0], ["Au", "2b", "1/3", "2/3", 0.2144], ["Ge", "2b", "1/3", "2/3", 0.796]], "relaxed_in": "PBE0", "starting_structure": "a measured one from the Crystallography Open Database", "before_relaxation": {"space_group": "P6_3mc", "cell": {"a": 4.41, "c": 7.309}, "sites": [["Y", "2a", 0, 0, 0], ["Au", "2b", "1/3", "2/3", 0.2159], ["Ge", "2b", "1/3", "2/3", 0.7909]]}}, "values": {"volume_Å3_per_atom": 20.77, "density_g_per_cm3": 9.55, "formation_energy_eV_per_atom": -0.924, "band_gap_eV": 0.0, "magnetic_order": "none"}, "measured": ["Measured at an unlisted temperature: a = 4.410 Å and c = 7.309 Å (Schnelle et al., Journal of Physics Condensed Matter, 1997; COD 1510171). The relaxed volume is 1.2% larger. In the measured cell, the relaxed fractional coordinates put every atom within 0.03 Å of its measured place."], "notes_on_the_results": {"notes": ["Relaxed YAuGe: space group P6_3mc, 6 atoms in the primitive cell, 20.77 Å³ per atom, 9.55 g/cm³", "Neighbours: Y has 6 Ge (3 at 2.96 and 3 at 3.35 Å), 6 Au (3 at 3.00 and 3 at 3.30 Å) and 2 Y at 3.65 Å. Au has 4 Ge (3 at 2.63 and 1 at 3.05 Å) and 6 Y (3 at 3.00 and 3 at 3.30 Å). Ge has 4 Au (3 at 2.63 and 1 at 3.05 Å) and 6 Y (3 at 2.96 and 3 at 3.35 Å).", "Formation energy: −0.924 eV per atom, from hcp Y (space group P6_3/mmc, ferromagnetic in the lowest state that our search found in PBE0, unlike the real metal), fcc Au (space group Fm-3m) and Ge (space group Fd-3m).", "Magnetism: no moments. No lower state with moments came from a search in r²SCAN.", "r²SCAN had relaxed the crystal to 20.93 Å³ per atom.", "Band gap (PBE0): none, so it is a metal."]}, "run_times": {"this_calculation": ["r²SCAN single point, 7 runs (6 atoms): from 8 s (320 k-points, light settings) to 16 s (847 k-points) on 4 vCPUs, summing to 84 s.", "r²SCAN relaxation (6 atoms, 405 k-points, 6 steps): 20 s on 4 vCPUs (AMD EPYC).", "PBE0 relaxation (6 atoms, 144 k-points, 6 steps): 2.7 min on 16 vCPUs (AMD EPYC).", "Together these used 50 vCPU-minutes."]}}